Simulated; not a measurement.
{"formula": "CaYMgAl", "space_group": "F-43m", "property": "relaxed structure and formation energy", "method": {"name": "r²SCAN", "program": "dft", "known_error": "On alloys and other crystals with few anions or none in our tests, it missed measured formation enthalpies by 0.05 eV per atom and volumes by 1.5% on average. Its competing phases and elements may have used any of our builds. Put on one zero, their energies agreed within 0.13 meV per atom in nine of ten, but about one magnetic run in fifty ended in another state."}, "notes": ["A learned potential took the relaxation's first steps, and DFT finished it. No distortion of lower symmetry was looked for, except any that an order of spins or orbitals brings, so the crystal may be unstable against one.", "The hull is built from a list of measured and predicted phases of these elements, in the same method. Most of those were relaxed by a learned potential and then loosely by DFT, which in a few left the potential's cell as it was.", "In our tests the cohesive energies of 22 transition metals missed by 0.4 eV per atom on average, and a compound carries its elements' errors in proportion.", "The states at the Fermi level are averaged over about 0.1 eV.", "Our list of phases has no other structure of this formula, so none was compared."], "values": {"formation_energy_eV_per_atom": -0.224, "energy_above_hull_meV_per_atom": 64, "cohesive_energy_eV_per_atom": 3.1, "band_gap_eV": 0.0, "states_at_fermi_level_per_eV_per_atom": 0.41, "unenhanced_sommerfeld_coefficient_mJ_per_K2_per_mol_of_atoms": 0.96, "density_g_per_cm3": 2.86, "volume_Å3_per_atom": 26.18, "magnetic_order": "none", "dimensions_of_bonding": 3, "is_polar": false, "nearest_neighbours_Å": {"Ca–Al": 3.24, "Ca–Mg": 3.24, "Y–Mg": 3.24}, "neighbours": {"Ca": "4 Mg at 3.24 Å, 4 Al at 3.24 Å and 6 Y at 3.74 Å", "Y": "4 Mg at 3.24 Å, 4 Al at 3.24 Å and 6 Ca at 3.74 Å", "Mg": "4 Ca at 3.24 Å and 4 Y at 3.24 Å", "Al": "4 Ca at 3.24 Å and 4 Y at 3.24 Å"}, "shortest_distances_of_other_pairs_Å": {"Mg–Al": 3.74}, "lowest_mixture_of_other_formulas": [{"formula": "YAl", "space_group": "Pbcm", "share_of_atoms": 0.5, "formation_energy_eV_per_atom": -0.479, "structure_is_by_analogy": true}, {"formula": "CaMg2", "space_group": "P6_3/mmc", "share_of_atoms": 0.375, "formation_energy_eV_per_atom": -0.131, "structure_is_from": "the Materials Project"}, {"formula": "Ca", "share_of_atoms": 0.125}], "energy_above_that_mixture_meV_per_atom": 64}, "structure": {"cell": {"a": 7.482}, "sites": [["Ca", "4a", 0, 0, 0], ["Y", "4b", 0.5, 0.5, 0.5], ["Mg", "4c", 0.25, 0.25, 0.25], ["Al", "4d", 0.75, 0.75, 0.75]], "relaxed_in": "r²SCAN", "before_relaxation": {"source": "a calculated one from the Alexandria database", "space_group": "F-43m", "cell": {"a": 7.486}, "sites": [["Ca", "4a", 0, 0, 0], ["Y", "4b", 0.5, 0.5, 0.5], ["Mg", "4c", 0.25, 0.25, 0.25], ["Al", "4d", 0.75, 0.75, 0.75]]}}, "notes_on_the_results": {"notes": ["The formation energy is relative to fcc Ca, hcp Y (ferromagnetic in r²SCAN, unlike the real metal; the moments lower that metal by about 40 meV per Y atom), hcp Mg and fcc Al.", "No lower state came from starting with parallel or opposed spins."]}, "run_times": {"relaxation_and_ground_state": ["The learned potential PET-MAD, first guess at the structure, which DFT may not use (4 atoms): 13 s on 4 vCPUs (AMD EPYC).", "r²SCAN single point, 8 runs: from 4 s (4 atoms, 7×7×7 k-mesh, light settings) to 12 s (8 atoms, 256 k-points, spin-polarised, light settings) on 4 vCPUs (AMD EPYC), summing to 54 s.", "r²SCAN relaxation, 2 runs (4 atoms, 4 steps): 7 s (7×7×7 k-mesh) and 13 s (2,000 k-points) on 4 vCPUs (AMD EPYC).", "r²SCAN single point with band energies (4 atoms, 432 k-points, bands at 83 k-points): 10 s on 4 vCPUs (AMD EPYC).", "Together these used 6.5 vCPU-minutes."]}}